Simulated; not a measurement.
{"formula": "Sr2RhO4", "space_group": "I4_1/acd", "property": "dilute substitutional solute", "of": {"solute": "Si"}, "method": {"name": "r²SCAN supercell, relaxed in a fixed cell and corrected for its strain", "program": "dft", "known_error": "In pure non-magnetic metals, plain r²SCAN missed 22 measured heats of solution by 0.13 eV on average and up to 0.5, 32 changes of volume by 0.6 Å³ and up to 3.8, with transition metals' the worst, and 18 bindings with a vacancy by 0.07 eV and up to 0.2, and all three heats at saturation were 0.3 to 0.7 eV too high; no compound was checked; no magnet was checked in this functional."}, "notes": ["One atom of Si took the place of one of Rh or Sr or O in a ferromagnetic supercell of 112 atoms that repeats every 10.9 Å, and the atoms were relaxed in the fixed cell. Each of four unlike sites was calculated.", "An element's sites are numbered in the order in which the structure lists them.", "The remaining notes are on the crystal's structure and ground state.", "Without a U, r²SCAN can turn an insulating oxide or halide with moments into a metal.", "r²SCAN can give a metal moments that are too large, or that the real one lacks, and can choose the wrong order."], "caution": "The crystal's structure or ground state is in some doubt; see the notes after the results.", "values": {"replaces": "Rh", "heat_of_solution_from_its_element_eV": -6.84, "chemical_potential_of_the_replaced_atom_for_that_heat_from_its_element_eV": -1.2, "heat_of_solution_at_saturation_eV": 1.92, "change_of_volume_Å3_per_solute_atom": -11.6}, "structure": {"origin_choice": 2, "cell": {"a": 5.448, "c": 25.834}, "sites": [["Sr", "16d", 0, 0.25, 0.0508], ["Rh", "8a", 0, 0.25, 0.375], ["O", "16d", 0, 0.25, 0.2953], ["O", "16f", 0.2004, 0.4504, 0.125]], "relaxed_in": "r²SCAN", "starting_structure": "a calculated one from the Materials Project"}, "ground_state": {"method": "r²SCAN", "program": "dft", "energy_above_hull_meV_per_atom": 0, "magnetic_order": "ferromagnetic", "kind_of_order_is_decided_in_this_method": false}, "notes_on_the_results": {"notes": ["Its heat of solution on Rh is −6.84 eV, counted from Si (space group Fd-3m), so dissolving it gives off heat. That is for the growth of the host that favours the solute most, with a chemical potential, counted from the element at 0 K, of −1.20 eV for Rh, in equilibrium with O₂ gas at 1000 K and 1 bar and solid Sr₄RhO₆ from the Materials Project. The heat would be −3.19 eV on Sr, 2.93 eV on O2 and 5.13 eV on O1, in the growth that favours each. So those differences needn't be site preferences. The Si prefers the site of Rh to that of Sr by 3.75 eV where the host is grown poorest in Rh, the site of Rh to that of Sr by 3.43 eV where it is poorest in Sr, and the site of Rh to that of Sr by 3.32 eV where it is poorest in O. At saturation the heat on Rh is 1.92 eV, with chemical potentials, counted from the elements at 0 K, of −7.89 eV for Si and −0.33 eV for Rh, in equilibrium with solid Sr₂SiO₄ from the Materials Project. The higher the heat at saturation, the less dissolves.", "With the Si on Rh, relaxing moves the nearest atoms: 6 O by 0.17 Å inwards on average. The Si stays on the site, and as nearest neighbours has 6 O at 1.82 to 1.85 Å. By the cell's stress and the host's bulk modulus, each atom of Si would shrink the crystal by 11.6 Å³, or 85% of a mean atom's volume. For the fixed cell's strain, 0.03 eV has been taken off its energy there. For a large misfit, larger cells changed the heats by up to 0.2 eV in our three tests, and may change them by more. The Si has next to no moment. It changes the crystal's net moment by −0.97 μB.", "On Sr the Si would change the volume by +7.1 Å³, ends 1.21 Å off the site, and has 4 O at 1.60 to 1.71 Å. On O2 it would change the volume by +17.4 Å³, ends 0.57 Å off the site, and has 1 O at 1.69 Å. On O1 it would change the volume by +16.9 Å³, and has 1 Rh at 2.09 Å.", "No site between the atoms was calculated. Each cell was relaxed again after the Si had been pushed 0.3 Å off its place, so that no symmetry could hold it. That gained no more than 0.02 eV. A lower form may still have been missed. Zero-point motion and the entropy of vibrations are left out.", "The remaining notes are on the crystal's structure and ground state.", "The magnetic order is undecided, since the lowest states are too close to rank with confidence.", "The Rh ions lie on a symmetry axis and, by a rough count from the net moment, may have their d level partly filled. Uniform strains that split it led to no clearly lower state, but no run started from a Jahn–Teller distortion that alternates from ion to ion. So r²SCAN could have missed a gap that needs such a distortion, or an order of the orbitals or charges.", "The ground state leaves out spin–orbit coupling, which is strong on Rh, and can change or remove the moments, and with them the order and any gap."]}, "run_times": {"this_property": ["Choice of a supercell, 2 runs: 2 s each on 16 vCPUs (AMD EPYC).", "r²SCAN single point, 3 runs (28 atoms, 384 k-points, spin-polarised): 47 to 66 s each on 16 vCPUs (AMD EPYC), summing to 3.0 min.", "r²SCAN single point, 4 runs (112 atoms, 96 k-points, spin-polarised): 7.3 to 8.5 min each on 32 vCPUs (AMD EPYC), summing to 31 min.", "r²SCAN relaxation in a fixed cell, 12 runs (112 atoms, 12 k-points, spin-polarised): from 2.5 min (6 steps) to 9.2 min (14 steps) on 16 vCPUs, summing to 56 min.", "Together these used 32 vCPU-hours.", "Its runs, timed or not, include those on the perfect crystal, but not any shared ones behind its elements' energies and its competing phases."]}}